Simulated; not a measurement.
{"formula": "Ca6Bi2ON", "space_group": "Fm-3m", "property": "relaxed structure and formation energy", "method": {"name": "r²SCAN", "program": "dft", "known_error": "On compounds other than oxides and halides in our tests, it missed measured formation enthalpies by 0.06 eV per atom and volumes by 1.6% on average. Its competing phases and elements may have used any of our builds. Put on one zero, their energies agreed within 0.13 meV per atom in nine of ten, but about one magnetic run in fifty ended in another state."}, "notes": ["A learned potential took the relaxation's first steps, and DFT finished it. No distortion of lower symmetry was looked for, except any that an order of spins or orbitals brings, so the crystal may be unstable against one.", "The values with spin–orbit coupling rest on a further run, with no atom moved. All the others leave it out. In our tests on four compounds of Pb, formation energies lay 0.12 eV per atom below measured enthalpies on average without the coupling, and 0.03 below with it.", "The hull is built from a list of measured and predicted phases of these elements, in the same method. Most of those were relaxed by a learned potential and then loosely by DFT, which in a few left the potential's cell as it was.", "Without spin–orbit coupling, which lowers free atoms of Tl, Pb, Bi and Po, the cohesive energy is too high.", "The states at the Fermi level are averaged over about 0.1 eV.", "The formation energy is relative to fcc Ca, rhombohedral Bi, O₂ molecules and N₂ molecules.", "Our list of phases has no other structure of this formula, so none was compared."], "structure": {"cell": {"a": 9.723}, "sites": [["Ca", "24e", 0.2525, 0, 0], ["Bi", "8c", 0.25, 0.25, 0.25], ["O", "4a", 0, 0, 0], ["N", "4b", 0.5, 0.5, 0.5]], "relaxed_in": "r²SCAN", "before_relaxation": {"source": "a calculated one from the Alexandria database", "space_group": "Fm-3m", "cell": {"a": 9.805}, "sites": [["Ca", "24e", 0.2527, 0, 0], ["Bi", "8c", 0.25, 0.25, 0.25], ["O", "4a", 0, 0, 0], ["N", "4b", 0.5, 0.5, 0.5]]}}, "values": {"formation_energy_eV_per_atom": -1.49, "energy_above_hull_meV_per_atom": 47, "cohesive_energy_eV_per_atom": 3.96, "band_gap_eV": 0.0, "states_at_fermi_level_per_eV_per_atom": 0.23, "unenhanced_sommerfeld_coefficient_mJ_per_K2_per_mol_of_atoms": 0.55, "density_g_per_cm3": 4.98, "volume_Å3_per_atom": 22.98, "magnetic_order": "none", "formation_energy_with_spin_orbit_eV_per_atom": -1.469, "band_gap_with_spin_orbit_eV": 0.0, "states_at_fermi_level_with_spin_orbit_per_eV_per_atom": 0.23, "dimensions_of_bonding": 3, "is_polar": false, "nearest_neighbours_Å": {"Ca–N": 2.41, "Ca–O": 2.45, "Ca–Bi": 3.44}, "neighbours": {"Ca": "1 N at 2.41 Å, 1 O at 2.45 Å (N–Ca–O 180°), 8 Ca (4 at 3.40 and 4 at 3.47 Å) and 4 Bi at 3.44 Å", "Bi": "12 Ca at 3.44 Å [cuboctahedron]", "O": "6 Ca at 2.45 Å [OCa₆ octahedron]", "N": "6 Ca at 2.41 Å [NCa₆ octahedron]"}, "lowest_mixture_of_other_formulas": [{"formula": "Ca3BiN", "space_group": "Pm-3m", "share_of_atoms": 0.5, "formation_energy_eV_per_atom": -1.217, "structure_is_from": "the Materials Project"}, {"formula": "Ca4Bi2O", "space_group": "I4/mmm", "share_of_atoms": 0.35, "formation_energy_eV_per_atom": -1.733, "structure_is_from": "the Materials Project"}, {"formula": "CaO", "space_group": "Fm-3m", "share_of_atoms": 0.1, "formation_energy_eV_per_atom": -3.219, "structure_is_from": "the Materials Project"}, {"formula": "Ca", "share_of_atoms": 0.05}], "energy_above_that_mixture_meV_per_atom": 47}, "notes_on_the_results": {"notes": ["No moments survive from a start with parallel spins."]}, "run_times": {"relaxation_and_ground_state": ["The learned potential PET-MAD, first guess at the structure, which DFT may not use (10 atoms): 19 s on 4 vCPUs (Intel Xeon).", "r²SCAN single point, 4 runs (10 atoms): from 5 s (5×5×5 k-mesh, light settings) to 13 s (4×4×4 k-mesh, spin-polarised) on 4 vCPUs (AMD EPYC), summing to 33 s.", "r²SCAN relaxation (10 atoms, 6×6×6 k-mesh, 5 steps): 16 s on 4 vCPUs (AMD EPYC).", "r²SCAN single point with band energies (10 atoms, 6×6×6 k-mesh, bands at 45 k-points): 13 s on 4 vCPUs (AMD EPYC).", "r²SCAN single point with density of states (10 atoms, 5×5×5 k-mesh, 10×10×10 k-mesh for the density of states): 11 s on 4 vCPUs (AMD EPYC).", "r²SCAN+SOC single point with density of states (10 atoms, 5×5×5 k-mesh, 10×10×10 k-mesh for the density of states): 14 s on 16 vCPUs (AMD EPYC).", "Together these used 9.9 vCPU-minutes."]}}